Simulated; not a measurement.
{"formula": "ZnIn2S4", "space_group": "P6_3mc", "property": "piezoelectric response", "method": {"name": "r²SCAN+rVV10, from the Berry phases and stresses of strained cells, the Born charges and the vibrations at Γ, at 0 K, with the response to a field in r²SCAN", "program": "dft", "known_error": "In our tests of r²SCAN on three crystals like wurtzite, d₃₃ was 2 to 20% from the measured one, and a soft crystal's coefficients, or those whose electrons' and atoms' parts largely cancel, can be much further off."}, "notes": ["The coefficients are the independent ones of one domain, in Voigt's notation, with x along a and y in the plane of a and b. e is for a held strain, and d for a free crystal. Both change sign in the inverted crystal.", "The remaining notes are on the crystal's structure and ground state.", "A real form can lie above another if it is made at high pressure or temperature. DFT can also misrank two forms, as r²SCAN puts rutile above anatase, and hcp Co above bcc."], "caution": "Some of these results are doubtful; see the notes after them.", "values": {"largest_longitudinal_e_C_per_m2": 1.09, "largest_longitudinal_d_pC_per_N": 18.0, "largest_shear_d_pC_per_N": 13.7, "size_of_hydrostatic_d_pC_per_N": 15.7, "largest_longitudinal_g_mV_m_per_N": 144, "largest_thickness_coupling_k2_percent": 14.8, "largest_shear_thickness_coupling_k2_percent": 5.0, "largest_clamped_film_e31f_C_per_m2": 0.16, "largest_harvesting_figure_GPa": 0.25, "e_C_per_m2": {"e15": -0.08, "e31": -0.33, "e33": -1.09}, "d_pC_per_N": {"d15": -6.7, "d31": 1.1, "d33": -18.0}, "elastic_constants_GPa": {"C11": 110, "C12": 48.3, "C13": 28.5, "C33": 63.9, "C44": 12.4}}, "structure": {"cell": {"a": 3.875, "c": 24.458}, "sites": [["Zn", "2a", 0, 0, 0], ["In", "2b", "1/3", "2/3", 0.1562], ["In", "2b", "1/3", "2/3", 0.8187], ["S", "2a", 0, 0, 0.1051], ["S", "2a", 0, 0, 0.3619], ["S", "2b", "1/3", "2/3", 0.7189], ["S", "2b", "1/3", "2/3", 0.9791]], "relaxed_in": "r²SCAN+rVV10", "starting_structure": "a measured one from the Crystallography Open Database"}, "ground_state": {"method": "r²SCAN+rVV10", "program": "dft", "energy_above_hull_meV_per_atom": 79, "magnetic_order": "none"}, "notes_on_the_results": {"notes": ["The longitudinal e is largest in size along c, at −1.09 C/m². Of that, −0.21 comes from the electrons with the atoms held, and −0.88 from the atoms' shifts.", "A plate's most nearly longitudinal thickness vibration has a coupling k² of up to 14.8%, with the plate's normal along c. Along it, the static permittivity with the cell held is 12.0, and the stiffness against stretching is 64 GPa. A shear thickness vibration's k² is up to 5.0%, with the normal along any direction 45° from c. Its motion is along (x, y, z) = (−0.53, 0.00, 0.85) if the normal lies between x and z, with an e of 0.38 C/m² in size and a stiffness at zero field of 26.2 GPa. The static permittivity along that normal is 11.9.", "In a film that its substrate holds in the plane, the transverse coefficient e₃₁,f, which is the charge on its faces for a stretch in the plane, is up to 0.16 C/m² in size, with the film's normal along any direction 62° from c. With that normal, e₃₁,f is −0.16 C/m² for a stretch along (x, y, z) = (−0.47, 0.00, 0.88) if the normal lies between x and z, against 0.00 for one across that. Of the −0.16, +0.08 comes from the electrons with the atoms held, and −0.24 from the atoms' shifts, to which the vibration at 290 cm⁻¹ (80% S and 20% In, by kinetic energy) gives −0.31. The harvesting figure e₃₁,f²/ε is up to 0.25 GPa, with the normal along any direction 63° from c, where the film's relative permittivity is 12.3.", "In size, the largest longitudinal d is 18.0 pC/N, along c. The largest voltage coefficient g of a plate with electrodes on its faces, which is d over the free crystal's permittivity, both along its normal, is 144 mV m/N, along c. The largest shear coefficient of any cut is 13.7 pC/N in size, with the field along any direction 41° from c, and the shear in a plane that contains the field. The hydrostatic coefficient, which is the polarisation that an equal pressure on all sides gives, is 15.7 pC/N in size. For a field along the polar axis, in whichever sense gives the larger result, the least of the three principal strain coefficients is −1.1 pC/N.", "The lowest vibration at Γ, at 19 cm⁻¹, is too near zero to tell whether the crystal would distort.", "The remaining notes are on the crystal's structure and ground state.", "The crystal's relaxation moved far from the starting structure.", "The crystal lies 79 meV per atom above another structure of this formula, one from the Materials Project in space group Fd-3m.", "At its size, the gap in r²SCAN+rVV10 is typically 20 to 40% too narrow, by our tests, and can be under half the real one."]}, "run_times": {"this_property": ["r²SCAN+rVV10 finite-difference Γ-point phonons with their ground state (14 atoms, 200 k-points): 65 s on 16 vCPUs (AMD EPYC).", "r²SCAN DFPT permittivity and Born charges with their ground state (14 atoms, 200 k-points, further k-points of its own for the field's response): 91 s on 16 vCPUs (Intel Xeon).", "r²SCAN+rVV10 single point with Berry-phase polarisation, 3 runs (14 atoms, 288 k-points): 39 to 44 s each on 4 vCPUs (Intel Xeon), summing to 2.1 min.", "r²SCAN+rVV10 single point with Berry-phase polarisation, 2 runs (14 atoms, 288 k-points): 27 to 32 s each on 16 vCPUs (Intel Xeon).", "Together these used 66 vCPU-minutes."]}}